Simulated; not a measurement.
{"material": "amorphous Sb₂₆Ge₁₂Te₆₂", "family": "selector and phase-change alloys", "design": {"base": "Te", "second": "Ge", "second_percent": 12, "third": "Sb", "third_percent": 26, "fourth": null, "fourth_percent": 0}, "nominal_atomic_percent": {"Ge": 12.0, "Sb": 26.0, "Te": 62.0}, "method": "One cell of this glass, which learned potentials quenched from the melt and DFT then relaxed. One cell's values scatter about the glass's. The melts were cooled under a load, which was chosen to bring six trial glasses near their measured densities. So fast a quench leaves more disorder than a real glass has, and the composition may really crystallise or unmix. VASP then calculated the cells in r²SCAN+rVV10 at one k-point, without spin. A cell counts as relaxed if no force is over 0.15 eV/Å. A learned potential proposes how the ions follow a strain or a field, and directions in which it slides are pinned. That can leave one cell's modulus a fifth too high. The moduli are Voigt's averages, an upper bound. Neighbours are counted within 0.4 Å of the sum of their covalent radii but not across four-membered rings, and their means are over the atoms. The mean bond length averages each kind of bond's median. The formation energy is from the elements' crystals and molecules, whose runs had their own cutoff and k-meshes, with no correction. The electrons' responses are plain r²SCAN's. The spectrum is of independent electrons on a finer mesh, with the empty bands raised by HSE06's shift. Tauc's line is fitted where α is 100,000 to 400,000 per cm. The index is at 1550 nm, from that spectrum alone. The index leaves out the defects' absorption, below the Tauc gap or under 0.25 eV in r²SCAN. A nearly gapless cell's index can be a fifth from the others'.", "check_against_measurements": {"summary": "Against measurements on chalcogenide films and glasses, this method's mean error, and its root-mean-square error in a change, were: density 3% low and 4% (32 cases, and 1 with no value); Young's modulus 14% low and 20% (32 cases); index 7% high and 11% (18 cases); dielectric constant κ 4% high and 24% (8 cases, and 2 with no value); Tauc gap 22% low and 29% (27 cases). Over amorphous materials of all sorts, they were 1% high and 2% for 50 bond lengths, and 1% high and 13% for 53 coordination numbers. Between like materials the Tauc gap did no better than predicting no change. There were too few cases to judge dielectric constant κ. No formation energy or thermal conductivity was compared.", "properties": {"density": {"bar": "met", "least_change_taken_as_resolved": "10%"}, "Young's modulus": {"bar": "missed, with an error in a change of 20%, against a bar of 13% and 44% for predicting no change", "least_change_taken_as_resolved": "22%"}, "refractive index": {"bar": "missed, with an error in a change of 11%, against a bar of 3.5% and 22% for predicting no change", "least_change_taken_as_resolved": "13%"}, "mean bond length": {"bar": "missed, with an error in a change of 2.7% among films, against a bar of 2% and 22% for predicting no change", "least_change_taken_as_resolved": "4%"}, "mean coordination number": {"bar": "missed, with an error in a change of 13% (15% among films), against a bar of 10% and 69% for predicting no change", "least_change_taken_as_resolved": "17%"}}, "failed": {"Tauc gap, between like materials": "an error in a change of 29%, against a bar of 9% and 24% for predicting no change"}}, "atoms_in_the_cell": {"Ge": 12, "Sb": 26, "Te": 62}, "density_g_per_cm3": 5.702, "youngs_modulus_gpa": 21.001, "mean_coordination": 2.62, "mean_bond_length_angstrom": 2.818, "formation_energy_ev_per_atom": 0.031, "bulk_modulus_gpa": 17.851, "shear_modulus_gpa": 8.053, "failures": [], "structure_from_the_learned_potential": {"cubic_cell_side_angstrom": 14.93, "positions_angstrom": {"Ge": [[1.285, 13.0, 9.086], [9.103, 12.098, 10.953], [12.884, 3.875, 5.769], [2.26, 1.143, 6.902], [1.938, 9.351, 7.418], [9.704, 9.978, 3.813], [8.265, 13.759, 1.738], [2.533, 0.834, 11.721], [10.442, 4.154, 14.826], [3.417, 3.514, 4.719], [5.693, 0.47, 5.21], [8.139, 7.608, 1.294]], "Sb": [[0.901, 7.47, 0.996], [13.421, 8.893, 9.641], [4.56, 14.631, 1.416], [14.186, 14.298, 1.679], [1.958, 5.524, 9.955], [9.615, 0.798, 5.009], [11.281, 13.009, 14.369], [8.286, 9.266, 8.165], [12.039, 12.81, 4.408], [5.696, 5.184, 12.606], [11.021, 4.476, 8.928], [9.333, 11.823, 7.371], [9.144, 0.348, 9.479], [8.148, 3.728, 11.872], [3.849, 12.539, 8.59], [4.487, 7.127, 1.034], [5.288, 3.75, 8.164], [13.584, 0.302, 10.873], [13.545, 4.718, 1.927], [6.166, 7.028, 10.416], [2.661, 7.273, 4.816], [2.524, 10.765, 2.584], [13.737, 6.31, 12.818], [8.762, 6.562, 5.432], [10.822, 9.153, 13.264], [6.813, 11.212, 14.065]], "Te": [[14.824, 11.106, 7.941], [3.023, 12.255, 5.906], [13.64, 3.758, 8.243], [7.188, 12.643, 9.286], [3.9, 3.569, 11.199], [6.896, 1.059, 2.668], [13.802, 5.941, 4.549], [1.737, 13.788, 0.343], [6.089, 8.47, 13.937], [1.881, 3.751, 6.873], [6.563, 5.523, 2.024], [7.683, 5.238, 8.758], [10.287, 7.339, 3.187], [5.834, 4.169, 5.339], [11.608, 6.842, 10.989], [0.13, 2.418, 2.623], [0.122, 14.903, 7.72], [4.189, 6.434, 8.397], [8.637, 2.372, 14.309], [4.487, 12.216, 12.475], [13.031, 7.774, 0.234], [10.49, 7.576, 7.484], [2.974, 0.87, 4.32], [8.753, 12.999, 4.281], [0.045, 9.343, 11.977], [2.246, 9.725, 14.87], [0.375, 2.51, 11.137], [12.602, 10.452, 2.724], [0.239, 7.259, 8.069], [7.432, 9.21, 5.417], [10.969, 2.256, 10.711], [9.287, 6.407, 14.08], [10.938, 3.764, 2.404], [9.554, 10.579, 0.525], [1.822, 5.605, 13.919], [0.864, 13.361, 11.634], [10.287, 3.812, 6.072], [1.646, 1.545, 14.266], [7.791, 1.295, 7.114], [3.502, 9.653, 9.624], [11.631, 10.359, 5.879], [12.791, 3.768, 13.684], [5.712, 11.771, 1.671], [3.984, 2.5, 0.544], [4.577, 8.893, 3.371], [11.591, 14.851, 6.798], [8.605, 9.599, 11.458], [13.517, 1.504, 4.805], [12.932, 0.356, 13.624], [8.993, 13.94, 12.75], [6.854, 1.514, 10.698], [4.244, 0.53, 8.396], [11.242, 12.116, 9.437], [2.534, 5.146, 2.861], [5.772, 12.686, 5.22], [14.914, 13.263, 4.232], [10.85, 14.857, 1.58], [0.572, 9.034, 3.97], [5.146, 14.678, 13.538], [13.831, 11.621, 0.566], [2.572, 7.62, 11.822], [12.641, 11.133, 12.118]]}}, "structure_relaxed_by_dft": {"cubic_cell_side_angstrom": 15.154, "positions_angstrom": {"Ge": [[1.252, 13.143, 9.269], [9.25, 12.03, 10.975], [13.034, 3.773, 5.902], [2.342, 1.166, 7.04], [1.763, 9.39, 7.458], [10.079, 10.162, 3.722], [8.222, 13.547, 2.047], [2.491, 1.232, 12.098], [10.632, 4.339, 14.901], [3.547, 3.584, 4.986], [5.687, 0.4, 5.596], [8.242, 7.869, 1.286]], "Sb": [[0.822, 7.478, 1.154], [13.42, 9.175, 9.529], [4.477, 14.746, 1.515], [14.299, 0.017, 1.622], [2.023, 5.511, 10.161], [9.765, 0.587, 5.119], [11.026, 13.34, 14.398], [8.907, 9.462, 8.079], [12.573, 12.86, 4.036], [5.773, 4.987, 12.836], [11.075, 4.71, 8.899], [10.235, 11.954, 7.436], [9.312, 0.327, 9.723], [8.3, 3.825, 11.912], [3.854, 12.578, 8.851], [4.529, 7.197, 1.506], [5.888, 3.754, 8.359], [13.753, 0.301, 11.173], [13.744, 4.73, 1.942], [5.895, 7.107, 10.812], [2.299, 7.356, 5.162], [2.57, 10.828, 2.817], [14.057, 6.474, 12.764], [9.144, 6.651, 5.272], [10.755, 9.105, 13.619], [6.529, 11.306, 14.376]], "Te": [[15.016, 11.354, 7.843], [2.972, 12.436, 6.174], [13.749, 3.807, 8.394], [7.596, 12.48, 9.023], [3.963, 3.501, 11.22], [6.882, 0.678, 2.664], [13.988, 5.808, 4.6], [1.414, 14.682, 0.011], [6.041, 8.486, 14.413], [1.834, 3.751, 7.011], [6.813, 5.783, 2.314], [7.817, 5.84, 8.879], [10.64, 7.546, 3.035], [5.976, 4.302, 5.523], [11.837, 7.045, 11.126], [0.251, 2.495, 2.73], [0.231, 0.085, 8.026], [4.29, 6.298, 8.578], [8.783, 2.579, 14.402], [4.303, 12.331, 12.781], [13.35, 7.834, 0.032], [11.022, 7.577, 7.25], [3.038, 0.97, 4.43], [8.786, 13.094, 4.715], [14.942, 9.656, 11.852], [2.332, 9.657, 0.237], [0.203, 2.639, 11.482], [13.097, 10.655, 2.2], [0.13, 7.383, 8.353], [7.876, 9.367, 5.433], [11.056, 2.322, 10.682], [9.184, 6.517, 14.226], [11.126, 3.772, 2.255], [9.568, 10.779, 0.488], [2.296, 5.848, 14.243], [0.77, 13.592, 11.801], [10.429, 3.807, 6.154], [1.982, 2.272, 14.615], [7.993, 1.203, 7.265], [3.294, 9.847, 9.593], [12.186, 10.51, 5.654], [12.954, 3.967, 13.688], [5.415, 11.828, 1.836], [4.461, 2.517, 0.726], [4.406, 8.939, 3.976], [11.921, 14.949, 6.722], [8.649, 9.618, 11.732], [13.644, 1.412, 4.922], [12.68, 0.507, 13.782], [8.765, 13.89, 12.722], [6.983, 1.558, 10.847], [4.499, 0.603, 8.297], [11.724, 12.262, 9.964], [2.684, 5.215, 3.09], [5.728, 12.827, 5.515], [0.199, 13.63, 3.87], [10.491, 14.928, 1.491], [0.334, 8.996, 3.867], [5.056, 14.802, 13.857], [14.244, 12.048, 0.125], [2.815, 7.558, 12.046], [12.848, 11.408, 12.799]]}}, "run_times": ["melt and quench on a learned NEP in LAMMPS, and an anneal on PET-MAD-S 1.6, 6 runs (100 atoms): 1,099 to 1,368 s each on 4 vCPUs (AMD EPYC).", "r²SCAN+rVV10 relaxation in VASP, 6 runs (100 atoms): 1,029 to 1,768 s each on 16 vCPUs (AMD EPYC, Intel Xeon).", "r²SCAN response to a field in VASP, 3 runs (100 atoms): 4,067 to 8,799 s each on 16 vCPUs (AMD EPYC).", "r²SCAN+rVV10 force constants in VASP, 2 runs (100 atoms): 851 to 1,010 s each on 16 vCPUs (AMD EPYC).", "r²SCAN+rVV10 elastic constants in VASP, 6 runs (100 atoms): 1,202 to 1,954 s each on 16 vCPUs (AMD EPYC, Intel Xeon).", "HSE06 levels in VASP, 4 runs (100 atoms): 164 to 318 s each on 16 vCPUs (AMD EPYC, Intel Xeon).", "r²SCAN optical spectrum in VASP, 4 runs (100 atoms): 520 to 906 s each on 16 vCPUs (AMD EPYC).", "r²SCAN response to a field in VASP, with no result: 121 s on 16 vCPUs (AMD EPYC)."]}